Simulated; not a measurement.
{"formula": "Ca2SiO4", "space_group": "P2_1/c", "property": "refractive index and optical absorption", "method": {"name": "r²SCAN by independent particles, moved to HSE06's gap, without excitons, local fields, phonons or spin–orbit coupling", "program": "dft", "known_error": "In our tests on 54 crystals with direct gaps over 1.2 eV, it missed the refractive index measured below the gap by 3% on average, while Abbe numbers were about a quarter too high, and absorption near the edge was often only half the measured."}, "notes": ["The onsets share the error of HSE06's gap. In our tests on 19 crystals other than halides to which it gave over 6 eV, HSE06 missed the measured gap, mostly an edge of absorption, by 0.65 eV on average, and was usually too narrow.", "The remaining notes are on the crystal's structure and ground state.", "A real form can lie above another if it is made at high pressure or temperature. DFT can also misrank two forms, as r²SCAN puts rutile above anatase, and hcp Co above bcc.", "The gap in r²SCAN is typically 20 to 30% too narrow, by our tests."], "values": {"refractive_index_at_long_wavelengths": 1.64, "electronic_permittivity": 2.7, "refractive_index_at_589_nm": 1.66, "birefringence_at_long_wavelengths": 0.008, "birefringence_at_589_nm": 0.008, "abbe_number": 60, "onset_of_direct_absorption_at_1_per_μm_eV": 6.86, "onset_above_band_gap_eV": 0.73, "onset_of_direct_absorption_at_10_per_μm_eV": 7.46, "direct_absorption_at_589_nm_per_μm": 0, "efficiency_of_an_ideal_solar_cell_0.5_μm_thick_by_direct_absorption_percent": 0.0}, "measured": ["Measured on Ca2SiO4 (larnite): refractive index 1.715 (at 589 nm, single tabulated value).", "Measured on Ca2SiO4 (β (larnite), P21/c): refractive index 1.715 (at 589 nm).", "Measured on Ca2SiO4 (larnite, P21/c): size of the birefringence 0.023 (at 589 nm).", "Measured on Ca2SiO4 (β, P21/c): size of the birefringence 0.016."], "structure": {"cell": {"a": 8.336, "b": 9.636, "c": 9.965, "beta": 97.06}, "sites": [["Ca", "4e", 0.1234, 0.0491, 0.2904], ["Ca", "4e", 0.1716, 0.0788, 0.9284], ["Ca", "4e", 0.3206, 0.0745, 0.5965], ["Ca", "4e", 0.3996, 0.7171, 0.5624], ["Si", "4e", 0.0199, 0.7042, 0.9299], ["Si", "4e", 0.4519, 0.0691, 0.1934], ["O", "4e", 0.0659, 0.1217, 0.7042], ["O", "4e", 0.0393, 0.6304, 0.4019], ["O", "4e", 0.1136, 0.1926, 0.4627], ["O", "4e", 0.1912, 0.6275, -0.0174], ["O", "4e", 0.2868, -0.0139, 0.1337], ["O", "4e", 0.4006, 0.0355, 0.8308], ["O", "4e", 0.4508, 0.0905, 0.3572], ["O", "4e", 0.4611, 0.217, 0.1172]], "relaxed_in": "r²SCAN", "starting_structure": "a measured one from the Crystallography Open Database"}, "ground_state": {"method": "r²SCAN", "program": "dft", "energy_above_hull_meV_per_atom": 16, "magnetic_order": "none"}, "notes_on_the_results": {"notes": ["Every transition is moved up by 1.07 eV, which makes the least direct gap 6.14 eV, as in HSE06. That is also its band gap, to within 0.02 eV.", "The transition across r²SCAN's least direct gap, at Γ, is forbidden or nearly so: its Kane energy 2|p|²/m is under 0.01 eV. The first transition at that point whose mean Kane energy is 1 eV or more lies 0.93 eV higher.", "Direct absorption that is under 1 per μm, but can still matter in a thick piece, begins at the least direct gap of 6.14 eV.", "Some polarisation reaches 1 per μm at 6.69 eV, and at 7.06 eV all of them do, a spread of 0.37 eV. The first polarisation lies at 31° from c and the last at 26° from a, 88° apart.", "Up to 13 eV, the mean ε₂, smoothed, has a peak of 3.5 at 10.0 eV.", "The remaining notes are on the crystal's structure and ground state.", "The crystal lies 16 meV per atom above another structure of this formula, a measured one (COD 9014595) in space group Pnma."]}, "run_times": {"this_property": ["HSE06 single point with band energies (56 atoms, 8 k-points, bands at 1 k-point): 32 s on 32 vCPUs (AMD EPYC).", "r²SCAN single point with independent-particle optics, 2 runs (56 atoms, 24 k-points): 44 s (1 k-point for the optics, 186 empty bands) and 22 min (248 empty bands) on 16 vCPUs (AMD EPYC).", "Together these used 6.2 vCPU-hours."]}}